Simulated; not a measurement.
{"film": "amorphous Ga–Zn oxide (Ga:Zn = 5:1)", "defect": "one added H", "method": "Plane-wave PAW DFT in VASP 6.6.1, with the potentials In_d, Ga_d_GW, Zn, O and H, at 450 eV, in a periodic amorphous cell of about 72 metal atoms, made self-consistent at the one k-point (¼, ¼, ¼). Each run begins with a rough one in PBEsol, which in a charged cell gives a BRMIX warning, as it starts from neutral atoms. Every run is a single point at a structure that r²SCAN relaxed in our DFT code, in a cell that a learned potential had quenched. A defect's structure is a minimum from a search about one site. It needn't be the lowest there, nor its charge the stable one. The cell has one defect for about 100 O, and a uniform background cancels any charge. Its O are matched to the perfect film's by the least movement, which also names any vacant site, and a distance from the defect is from the nearest of that site and its H. r²SCAN and LAK are meta-GGAs, and HSE06 is a screened hybrid. A quadrupole coupling, as NMR sees it, is C_Q = eQV_zz/h, where V_zz is the largest principal value in size of the electric field gradient at the nucleus, with the atoms at rest and no spin. η is that tensor's asymmetry, from 0 to 1, and near 1 the sign of C_Q means little. Q is 2.85783 for ²H, −25.58 for ¹⁷O, 772 for ¹¹⁵In, 107 for ⁷¹Ga and 122 for ⁶⁷Zn, in mb (Pyykkö, Mol. Phys. 116, 1328, 2018), the last good to 8%. The cores are frozen, so their polarisation is left out. The atoms described are any H, any hydroxyl's O, the nearest metal to any H on metal and, where electrons are trapped, the nearby metal or pair of metals whose spheres gain most s electrons in r²SCAN. Beside an H, those must also match the metals that hold the electrons in our DFT code. If that leaves no O or no metal, the most changed one is added, which is that within 4 Å whose 1s level the defect moves most, up or down. In, Ga and Zn count as bonded to O within 2.65, 2.35 and 2.5 Å, and to H within 2.45, 2.2 and 2.25, and H to O within 1.3.", "film's_making": "The film is modelled by 8 cubic, periodic and stoichiometric cells of 174 atoms, with no surface and no hydrogen of their own. A learned potential cooled each from a melt, at 10 K/ps from 1,900 to 700 K, at no pressure. r²SCAN relaxed the cells to zero pressure, though a cube keeps a shear stress of about 1 GPa, and aged them: it put a vacancy (neutral, and +2) or a proton at each O, or a hydride beside each metal atom, relaxed, undid that and relaxed again, and kept any form that was over 0.04 eV lower with no O–O or metal–metal bond. A wider search can still find lower ones. A sputtered or ALD film isn't made so, and its structure may differ.", "known_errors": "Against PySCF's r²SCAN with all electrons in 11 small molecules, the gradients at In, Ga and Zn were on average 10 to 12% too small with the usual potentials, and 2 to 4% with semicore ones, which free the next s and p shells. With either they were about 4% too small at O, and 3% too large at H. In four cells of amorphous InGaZnO₄, semicore potentials raised In's by 10%, Ga's by 9% and Zn's by 4%. No value here is corrected for that. In five defects' cells with the usual potentials, a cutoff of 600 eV or four k-points moved an element's in r²SCAN by under 1% on average. No larger cell was tried, and no second code has repeated a film.", "lab_check": "Against seven measured couplings of Zn, Ga and O in crystalline oxides and hydroxides, r²SCAN's median miss was 20%, which misses our bar of 15%, LAK's 20% and HSE06's 18%. r²SCAN's were 20 to 26% too small at three Ga, 43% at the one Zn, and up to 17% too large at three O. With semicore potentials, which we tried afterwards, its median miss was 18%. We found none at In or H, or in a film.", "series": "Quadrupole couplings: added H atoms in amorphous Ga–Zn oxide (Ga:Zn = 5:1)", "cell": {"name": "cell 3, site 92", "atoms_with_no_defect": "Ga60 Zn12 O102", "side_Å": 12.83, "film's_density_g/cm³": 5.2}, "charge": "−1", "hydrogen_is": "H on metal", "atoms_within_4_Å_of_the_defect_or_described_below,_by_their_numbers_in_this_cell,_xyz_in_Å": "H 174: 0.00 0.00 0.00; Ga 33: 1.12 0.90 0.79; Ga 34: -1.05 -1.02 -0.75; O 130: -0.36 2.13 0.99; O 83: -1.47 -1.43 1.20; O 73: 0.24 -1.47 -1.97; O 154: 1.43 1.78 -1.07; O 92: 1.08 -0.44 2.27; O 113: 2.63 -0.69 -0.28; O 129: -2.48 0.10 -1.32; Ga 40: -0.68 -0.71 2.71; Ga 52: 1.78 -2.09 -1.27; Ga 2: 2.84 0.70 -1.47; O 160: 2.81 1.56 1.35; O 112: -1.89 -2.81 -1.02; Zn 67: -1.97 2.17 2.10; Ga 37: 0.62 2.45 -2.60; O 89: 1.14 -3.52 -0.23; O 136: -1.74 0.66 3.30; Ga 38: -0.05 3.83 0.37; Ga 18: -3.68 1.17 -0.29; O 169: -0.65 1.42 -3.59", "about_this_form": ["This form came from a search for H on metal, which usually isn't the lowest at this charge: in r²SCAN a hydroxyl beside a metal–metal bond is often lower."], "nuclei": [{"nucleus": "²H of atom 174", "is": "an H on metal", "neighbours_(and_how_many_O_each_metal_has)": "Ga at 1.63 Å (4 O), Ga at 1.65 Å (4 O); nearest O at 2.38 and 2.38 Å", "C_Q_MHz": {"r²SCAN": 0.124, "LAK": 0.129, "HSE06": 0.128}, "η": {"r²SCAN": 0.03, "LAK": 0.03, "HSE06": 0.02}}, {"nucleus": "¹⁷O of atom 73", "is": "the most changed O within 4 Å", "neighbours_(and_how_many_O_each_metal_has)": "Ga at 1.80 Å (4 O), Ga at 1.83 Å (4 O)", "from_the_defect_Å": 2.47, "in_the_perfect_film": "Ga at 1.78 Å (4 O), Ga at 1.99 Å (6 O), Ga at 2.09 Å (5 O)", "moved_from_there_Å": 1.47, "in_the_perfect_film_in_r²SCAN": {"C_Q_MHz": 5.88, "η": 0.33}, "C_Q_MHz": {"r²SCAN": 4.96, "LAK": 4.69, "HSE06": 5.15}, "η": {"r²SCAN": 1.0, "LAK": 0.99, "HSE06": 1.0}}, {"nucleus": "⁷¹Ga of atom 33", "is": "the nearest metal to an H on metal", "neighbours": "O at 1.90, 1.93, 2.00 and 2.08 Å; H at 1.63 Å; nearest metal Ga at 2.85 Å", "from_the_defect_Å": 1.63, "in_the_perfect_film": "O at 1.97, 1.97, 1.99, 2.01, 2.06 and 2.20 Å; nearest metal Ga at 2.77 Å", "moved_from_there_Å": 0.36, "in_the_perfect_film_in_r²SCAN": {"C_Q_MHz": -8.1, "η": 0.79}, "C_Q_MHz": {"r²SCAN": -21.7, "LAK": -22.0, "HSE06": -22.1}, "η": {"r²SCAN": 0.64, "LAK": 0.64, "HSE06": 0.64}}], "other_atoms_within_4_Å": {"columns": "the atom (and its neighbours), its distance from the defect in Å, C_Q in MHz in the perfect film in r²SCAN, the same here in r²SCAN, LAK and HSE06, and η here in r²SCAN", "rows": ["Ga 34 (4 O and 1 H, was 4 O) 1.65 -22.5 19.0 19.0 19.5 0.72", "O 130 (Ga2Zn) 2.38 6.12 6.51 6.10 6.71 0.42", "O 83 (Ga3) 2.38 6.24 5.52 5.07 5.76 0.23", "O 154 (Ga3) 2.53 4.99 5.26 4.92 5.44 0.56", "O 92 (Ga3) 2.55 6.83 6.59 6.11 6.80 0.43", "O 113 (Ga2Zn, was Ga3Zn) 2.73 3.36 3.54 3.37 3.68 0.79", "O 129 (Ga3) 2.81 5.95 6.03 5.70 6.23 0.18", "Ga 40 (4 O) 2.88 -20.5 14.7 14.6 14.9 0.91", "Ga 52 (4 O, was 5 O) 3.02 15.8 -14.2 -14.0 -14.8 0.59", "Ga 2 (4 O) 3.28 14.6 9.3 9.2 9.8 0.16", "O 160 (Ga2Zn) 3.48 5.62 6.15 5.79 6.29 0.47", "O 112 (Ga3) 3.53 5.30 4.88 4.65 5.00 0.72", "Zn 67 (4 O) 3.61 31.8 26.2 26.6 26.4 0.29", "Ga 37 (4 O) 3.62 19.5 -18.9 -18.8 -19.7 0.98", "O 89 (Ga2Zn) 3.71 6.05 5.99 5.56 6.22 0.52", "O 136 (Ga2Zn) 3.79 5.36 5.32 4.85 5.56 0.82", "Ga 38 (4 O) 3.85 25.8 32.7 32.6 33.6 0.39", "Ga 18 (5 O) 3.88 -14.0 -15.3 -15.4 -15.9 0.76", "O 169 (Ga3) 3.92 5.49 5.52 5.15 5.73 0.10"]}, "run_times": ["r²SCAN ground state, with core levels and field gradients, in VASP, 2 runs (174 to 175 atoms): 497 to 633 s each on 16 vCPUs (AMD EPYC, Intel Xeon).", "LAK ground state, with core levels and field gradients, in VASP (175 atoms): 541 s on 16 vCPUs (AMD EPYC).", "HSE06 ground state, with core levels and field gradients, in VASP (175 atoms): 4,398 s on 16 vCPUs (Intel Xeon)."]}